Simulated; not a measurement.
{"formula": "Al3O3N", "space_group": "R-3m", "property": "point defect", "of": {"defect": "interstitial H"}, "method": {"name": "DD-RSH-CAM supercell at one k-point, with the atoms held where r²SCAN left them after a search in PBEsol, and corrected for its size", "program": "VASP 6.6.1, with our DFT code for the band gap and the permittivities, and pydefect 0.10.1 for the correction", "known_error": "Hydrogen's levels were 0.13 eV from measured ones on average in eight semiconductors, though in wide gaps it came out deep where a shallow state is also seen."}, "notes": ["Charges from +1 to −1 were calculated, in a supercell of 84 atoms whose images lie 9.8 Å apart. There, at one mean-value k-point, away from Γ, VASP relaxed eleven defect structures with PBEsol, and then, with r²SCAN, the best at each charge that the defect held. A relaxation stops, often at its first step in the second functional, once it is predicted to gain under 4 meV more in the first or 8 meV in the second, and that gain is counted. One that runs out of steps may have up to 50 meV left. The size correction (after Kumagai and Oba) uses a static permittivity of 9.6 to 10.2 by axis.", "Only its likeliest places were calculated, so a lower one may have been missed. Only the nearest neighbours are listed, so longer bonds may be left out.", "In our tests on nine oxides of Zn, Cd or main-group metals, DD-RSH-CAM's gap was always wider than the measured one, by 0.7 eV on average. So this gap may be too wide, and levels may lie nearer one edge or both than is given.", "The remaining notes are on the crystal's structure and ground state.", "The gap in r²SCAN is typically 20 to 30% too narrow, by our tests."], "caution": "Some of these results are doubtful; see the notes after them.", "values": {"host_band_gap_eV": 7.31, "stable_charges": [1, -1], "transition_levels": [{"charges": "+1/-1", "above_valence_band_eV": 4.5, "below_conduction_band_eV": 2.81}]}, "structure": {"cell": {"a": 5.617, "c": 13.954}, "sites": [["Al", "3a", 0, 0, 0], ["Al", "6c", 0, 0, 0.3675], ["Al", "9d", 0.5, 0, 0.5], ["O", "18h", 0.1579, 0.8421, 0.0826], ["N", "6c", 0, 0, 0.2376]], "relaxed_in": "r²SCAN", "starting_structure": "a calculated one from the Materials Project"}, "ground_state": {"method": "r²SCAN", "program": "our DFT code", "energy_above_hull_meV_per_atom": 57, "magnetic_order": "none"}, "notes_on_the_results": {"notes": ["VASP then ran DD-RSH-CAM on three of the defect's structures and on the perfect cell, with the atoms held. Those are the states that were stable in r²SCAN or might become so, and the hybrid hasn't tested any other charge. The valence-band top is the perfect cell's highest level, moved by r²SCAN's step from its k-point to the true top, and the gap of 7.3 eV is DD-RSH-CAM's by our DFT code. DD-RSH-CAM's share of exact exchange falls from 100% at short range to 30% at long range, which is the inverse of the crystal's electronic permittivity, and is half way between at 0.3 Å.", "As the Fermi level rises through the gap, the defect's charge goes from +1 to −1. (+1/−1) lies 4.50 eV above the valence-band top and 2.81 eV below the conduction-band bottom. It takes more than one electron at once (negative U), and there the charge 0 lies 1.63 eV higher.", "Counting from the valence-band top, the study from r²SCAN's energies, in HSE06's gap of 5.9 eV, has (+1/−1) at 3.54 eV. That puts (+1/−1) 2.31 eV below HSE06's conduction-band bottom.", "At a charge of +1, it has 1 N at 1.02 Å. At a charge of −1, it has 2 Al at 1.67 Å.", "Another form of this crystal is 4 meV per atom lower, so this one may be unstable to a distortion that this supercell can't hold."]}, "run_times": {"this_property": ["Our DFT code, r²SCAN DFPT permittivity and Born charges with their ground state (14 atoms, 4×4×4 k-mesh, further k-points of its own for the field's response): 6 s on 16 vCPUs (AMD EPYC).", "Our DFT code, RPA@r²SCAN dielectric matrix at one q-point with its ground state (14 atoms, 4 k-points, 1,141 empty bands, 150 eV screening cutoff): 10 s on 16 vCPUs (AMD EPYC).", "Our DFT code, DD-RSH-CAM single point (14 atoms, 50 k-points): 15 s on 16 vCPUs (AMD EPYC).", "Our DFT code, r²SCAN single point (14 atoms, 4×4×4 k-mesh): 5 s on 4 vCPUs (AMD EPYC).", "Our DFT code, HSE06 single point (14 atoms, 50 k-points): 9 s on 16 vCPUs (AMD EPYC).", "Our DFT code, r²SCAN single point with band energies (14 atoms, 5×5×5 k-mesh, bands at 4 k-points): 9 s on 4 vCPUs (AMD EPYC).", "Our DFT code, r²SCAN DFPT Γ-point phonons, permittivity and Born charges with their ground state (14 atoms, 4×4×4 k-mesh, further k-points of its own for the field's response): 13 s on 16 vCPUs (AMD EPYC).", "pydefect, finite-size charge corrections, 13 runs: 2 to 8 s each on 4 vCPUs, summing to 57 s.", "Its runs, timed or not, include those on the perfect crystal, and the semilocal search for the defect's structures."]}}